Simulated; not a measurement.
{"pair": "P–Pt", "atomic_numbers": [15, 78], "series": ["Short-range repulsion between P and another atom", "Short-range repulsion between Pt and another atom"], "about": "The energy of two neutral atoms as they're pushed together, over that of the separate atoms in the same method. It sets how an ion scatters and slows in plasma etching, sputtering and implantation. Each value is that of the lowest electronic state found with the nuclei at rest. A real collision can be too fast to stay in that state, and can eject electrons, and in a solid the neighbours change the last few eV.", "method": "All-electron calculations in PySCF, spin-unrestricted, with scalar relativity (spin-free X2C), Gaussian nuclei, density fitting and no spin–orbit coupling. The basis is Dyall's uncontracted all-electron triple-zeta one, to which we added even-tempered diffuse functions, and d and f functions in its gaps. It has no counterpoise correction. Of the functionals, r²SCAN is the main one, and only ωB97M-V has a term for dispersion.", "search": "At each distance r²SCAN searched the spins and the numbers of filled σ, π, δ and φ orbitals, in the like double-zeta basis, with real orbitals and the symmetry C2v. It moved one electron at a time, tried the neighbouring distances' configurations and orbitals, and tried opposite spins on the two atoms. The other methods ranked up to twelve of its configurations within 2 eV of its lowest, in that basis. Its own lowest few and each of theirs were then run in the triple-zeta basis, where each method gives its lowest. They all start from r²SCAN's orbitals, so they can miss a state that it puts higher or lacks, as where Hartree–Fock would part the two spins further, or slide into another of the same symmetry. No solution's stability was tested, so one may be a saddle point, and too high. For each free atom, up to eight within 2 eV were run in every method. A d-block atom was also run from every high-spin filling of its s and d orbitals, and of their hybrids. Under about 100 eV, Hartree–Fock then made a like search of its own for the pair, and gives the lower of its two results. MP2 and CCSD(T) weren't run on that search's states.", "correlated_methods": "CCSD(T) is unrestricted MP2 in the triple-zeta basis, plus the difference between CCSD(T) and MP2 in the double-zeta one, without its highest empty orbitals. For the pair it's the lowest over the configurations that are lowest in r²SCAN, ωB97M-V or MP2. A run with an amplitude over 0.6 has broken down, and isn't counted, for the pair or for an atom. CCSD(T) also needs the same Hartree–Fock determinant in both bases. So under 100 eV it isn't given where a jump in the difference between their MP2 correlation energies suggests otherwise, as at about 0.2% of points. MP2 and CCSD(T) correlate the outer 15 of the 93 electrons, and are given only at distances where a gap still lies between those and the rest. In MP2 tests of four heavy pairs that freeze shallow shells, that raised the repulsion by up to 4% at 20 to 110 eV, and by up to 16% at a few eV.", "formulas": "ZBL, Kr–C and Molière aren't calculations of this pair. They're the general screened Coulomb formulas that simulators of sputtering and implantation use, with the last two on Firsov's screening length, as in SDTrimSP's manual (Mutzke et al., report IPP 2019-02).", "numerical_checks": "A sample of 89 pairs was searched again, about twice as widely. Atoms with open d shells are the hardest to search, and there is one such atom in 39 of those pairs, and two in 14. Of the sample's 1845 distances, the second search was over 0.05 eV lower at 5 (at worst by 0.08 eV, for Mg–La at 2.2 Å, or 4% of its energy of 2.11 eV), and the first at 4 (at worst by 0.12 eV, for Br–Zr at 2 Å, or 7.1% of its energy of -1.67 eV). At 24 test geometries of 12 pairs, a much finer grid, exact integrals on the same density, and dropping fewer nearly dependent functions each moved r²SCAN's repulsion by at most 0.004 eV, and at most 0.7%.", "lab_check": "This sort of pair hasn't been checked against measurements, which we have only for pairs of noble gases. Pairs of noble gases missed our check against 26 curves of 14 pairs, which were fitted to the scattering of fast beams between 1954 and 1974, and mostly come from one review (Leonas, Sov. Phys. Usp. 15, 266 (1973)). At the middles of those curves, from 0.4 to 78 eV, r²SCAN's closest approach is off by a mean 5.4% (the mark was 5%, the signed mean is +3.7% and the worst 13%), CCSD(T)'s by 5.4% and the ZBL formula's by 9.7%. In its changes between pairs, of a mean 0.61 Å, r²SCAN is off by 21% (the mark was a third), with the right sign in 219 of the 222 over 0.1 Å.", "doubts": ["All the methods lack spin–orbit coupling, which is strong in Pt. In rough tests of six pairs with W, Pt, Pb or Bi (smeared r²SCAN without spin, in the double-zeta basis), it raised the repulsion by 8 to 48% at 2 to 5 eV, and moved it by up to 5% near 35 eV, and by at most 0.6% over 200 eV. So the last few eV are probably too low, and the free atom's spin needn't be the real one's."], "free_atoms_in_r²SCAN": {"P": {"spin": 3, "highest_filled_level_eV": -6.68}, "Pt": {"spin": 2, "highest_filled_level_eV": -5.54}}, "energies_eV": [{"distance_Å": 0.25, "r²SCAN": 10812.7, "LDA": 10794.9, "PBE0": 10809.1, "ωB97M-V": 10812.6, "Hartree–Fock": 10820.5, "ZBL": 11626.7, "Kr–C": 10843.7, "Molière": 11000.2}, {"distance_Å": 0.3, "r²SCAN": 6912.8, "LDA": 6898.0, "PBE0": 6910.2, "ωB97M-V": 6913.0, "Hartree–Fock": 6919.6, "ZBL": 7490.6, "Kr–C": 6981.2, "Molière": 7376.9}, {"distance_Å": 0.35, "r²SCAN": 4643.8, "LDA": 4630.6, "PBE0": 4641.6, "ωB97M-V": 4644.1, "Hartree–Fock": 4650.6, "ZBL": 5040.8, "Kr–C": 4684.1, "Molière": 5173.5}, {"distance_Å": 0.4, "r²SCAN": 3226.5, "LDA": 3215.0, "PBE0": 3224.7, "ωB97M-V": 3226.9, "Hartree–Fock": 3232.7, "ZBL": 3509.6, "Kr–C": 3244.5, "Molière": 3742.5}, {"distance_Å": 0.45, "r²SCAN": 2286.7, "LDA": 2277.0, "PBE0": 2285.3, "ωB97M-V": 2287.0, "Hartree–Fock": 2291.8, "ZBL": 2511.0, "Kr–C": 2305.8, "Molière": 2767.9}, {"distance_Å": 0.5, "r²SCAN": 1650.5, "LDA": 1642.3, "PBE0": 1649.5, "ωB97M-V": 1650.8, "Hartree–Fock": 1654.9, "MP2": 1652.5, "CCSD(T)": 1653.0, "ZBL": 1837.0, "Kr–C": 1674.0, "Molière": 2080.6}, {"distance_Å": 0.6, "r²SCAN": 914.0, "LDA": 907.8, "PBE0": 913.6, "ωB97M-V": 914.3, "Hartree–Fock": 917.9, "MP2": 915.6, "CCSD(T)": 916.1, "ZBL": 1035.8, "Kr–C": 928.6, "Molière": 1216.9}, {"distance_Å": 0.7, "r²SCAN": 541.0, "LDA": 536.0, "PBE0": 540.8, "ωB97M-V": 541.3, "Hartree–Fock": 544.9, "MP2": 542.6, "CCSD(T)": 543.1, "ZBL": 615.4, "Kr–C": 543.0, "Molière": 734.6}, {"distance_Å": 0.8, "r²SCAN": 330.6, "LDA": 326.3, "PBE0": 330.7, "ωB97M-V": 331.0, "Hartree–Fock": 335.1, "MP2": 332.3, "CCSD(T)": 332.9, "ZBL": 380.2, "Kr–C": 330.1, "Molière": 453.3}, {"distance_Å": 0.9, "r²SCAN": 202.6, "LDA": 199.3, "PBE0": 202.9, "ωB97M-V": 203.3, "Hartree–Fock": 206.7, "MP2": 204.0, "CCSD(T)": 204.6, "ZBL": 242.1, "Kr–C": 206.6, "Molière": 284.2}, {"distance_Å": 1.0, "r²SCAN": 123.3, "LDA": 120.6, "PBE0": 123.6, "ωB97M-V": 123.9, "Hartree–Fock": 126.8, "MP2": 124.0, "CCSD(T)": 124.7, "ZBL": 158.0, "Kr–C": 132.1, "Molière": 180.5}, {"distance_Å": 1.1, "r²SCAN": 75.06, "LDA": 72.88, "PBE0": 75.38, "ωB97M-V": 75.63, "Hartree–Fock": 78.17, "MP2": 75.34, "CCSD(T)": 76.06, "ZBL": 105.4, "Kr–C": 85.81, "Molière": 115.8}, {"distance_Å": 1.2, "r²SCAN": 45.04, "LDA": 42.79, "PBE0": 45.34, "ωB97M-V": 45.48, "Hartree–Fock": 48.34, "MP2": 44.93, "CCSD(T)": 45.73, "ZBL": 71.67, "Kr–C": 56.47, "Molière": 74.89}, {"distance_Å": 1.3, "r²SCAN": 25.99, "LDA": 23.96, "PBE0": 26.32, "ωB97M-V": 26.44, "Hartree–Fock": 29.79, "MP2": 25.77, "CCSD(T)": 26.58, "ZBL": 49.57, "Kr–C": 37.52, "Molière": 48.78}, {"distance_Å": 1.4, "r²SCAN": 13.92, "LDA": 12.04, "PBE0": 14.27, "ωB97M-V": 14.38, "Hartree–Fock": 17.84, "MP2": 13.63, "CCSD(T)": 14.47, "ZBL": 34.84, "Kr–C": 25.13, "Molière": 31.96}, {"distance_Å": 1.5, "r²SCAN": 6.24, "LDA": 4.496, "PBE0": 6.622, "ωB97M-V": 6.726, "Hartree–Fock": 10.24, "MP2": 5.92, "CCSD(T)": 6.768, "ZBL": 24.84, "Kr–C": 16.94, "Molière": 21.05}, {"distance_Å": 1.6, "r²SCAN": 1.418, "LDA": -0.217, "PBE0": 1.826, "ωB97M-V": 1.932, "Hartree–Fock": 5.474, "MP2": 1.089, "CCSD(T)": 1.933, "ZBL": 17.95, "Kr–C": 11.48, "Molière": 13.93}, {"distance_Å": 1.8, "r²SCAN": -3.171, "LDA": -4.644, "PBE0": -2.722, "ωB97M-V": -2.601, "Hartree–Fock": 0.934, "MP2": -3.465, "CCSD(T)": -2.695, "ZBL": 9.703, "Kr–C": 5.337, "Molière": 6.164}, {"distance_Å": 2.0, "r²SCAN": -4.264, "LDA": -5.643, "PBE0": -3.796, "ωB97M-V": -3.652, "Hartree–Fock": -0.413, "MP2": -4.42, "CCSD(T)": -3.856, "ZBL": 5.457, "Kr–C": 2.515, "Molière": 2.762}], "closest_approach": {"about": "The turning point of a head-on collision with that energy in the centre-of-mass frame, by interpolating each method's energies.", "values": [{"energy_eV": 1, "distance_Å": {"r²SCAN": 1.612, "LDA": 1.568, "PBE0": 1.624, "ωB97M-V": 1.627, "Hartree–Fock": 1.795, "MP2": 1.603, "CCSD(T)": 1.627, "ZBL": 2.653, "Kr–C": 2.249, "Molière": 2.257}, "formulas'_errors_in_%_of_r²SCAN's_distance": {"ZBL": 64.6, "Kr–C": 39.5, "Molière": 40.0}, "of_the_methods_but_Hartree–Fock": {"spread_in_%_of_r²SCAN's_distance": 3.7, "against_ZBL": "all stop the atoms closer together"}}, {"energy_eV": 3, "distance_Å": {"r²SCAN": 1.561, "LDA": 1.527, "PBE0": 1.57, "ωB97M-V": 1.572, "Hartree–Fock": 1.681, "MP2": 1.554, "CCSD(T)": 1.573, "ZBL": 2.22, "Kr–C": 1.953, "Molière": 1.979}, "formulas'_errors_in_%_of_r²SCAN's_distance": {"ZBL": 42.2, "Kr–C": 25.1, "Molière": 26.8}, "of_the_methods_but_Hartree–Fock": {"spread_in_%_of_r²SCAN's_distance": 3.0, "against_ZBL": "all stop the atoms closer together"}}, {"energy_eV": 10, "distance_Å": {"r²SCAN": 1.445, "LDA": 1.423, "PBE0": 1.45, "ωB97M-V": 1.451, "Hartree–Fock": 1.504, "MP2": 1.441, "CCSD(T)": 1.452, "ZBL": 1.79, "Kr–C": 1.636, "Molière": 1.681}, "formulas'_errors_in_%_of_r²SCAN's_distance": {"ZBL": 23.8, "Kr–C": 13.2, "Molière": 16.3}, "of_the_methods_but_Hartree–Fock": {"spread_in_%_of_r²SCAN's_distance": 2.0, "against_ZBL": "all stop the atoms closer together"}}, {"energy_eV": 30, "distance_Å": {"r²SCAN": 1.275, "LDA": 1.263, "PBE0": 1.277, "ωB97M-V": 1.277, "Hartree–Fock": 1.299, "MP2": 1.274, "CCSD(T)": 1.278, "ZBL": 1.444, "Kr–C": 1.356, "Molière": 1.415}, "formulas'_errors_in_%_of_r²SCAN's_distance": {"ZBL": 13.2, "Kr–C": 6.3, "Molière": 11.0}, "of_the_methods_but_Hartree–Fock": {"spread_in_%_of_r²SCAN's_distance": 1.2, "against_ZBL": "all stop the atoms closer together"}}, {"energy_eV": 100, "distance_Å": {"r²SCAN": 1.042, "LDA": 1.037, "PBE0": 1.043, "ωB97M-V": 1.044, "Hartree–Fock": 1.049, "MP2": 1.043, "CCSD(T)": 1.045, "ZBL": 1.113, "Kr–C": 1.064, "Molière": 1.133}, "formulas'_errors_in_%_of_r²SCAN's_distance": {"ZBL": 6.8, "Kr–C": 2.1, "Molière": 8.7}, "of_the_methods_but_Hartree–Fock": {"spread_in_%_of_r²SCAN's_distance": 0.7, "against_ZBL": "all stop the atoms closer together"}}, {"energy_eV": 300, "distance_Å": {"r²SCAN": 0.82, "LDA": 0.817, "PBE0": 0.82, "ωB97M-V": 0.82, "Hartree–Fock": 0.823, "MP2": 0.821, "CCSD(T)": 0.821, "ZBL": 0.852, "Kr–C": 0.82, "Molière": 0.888}, "formulas'_errors_in_%_of_r²SCAN's_distance": {"ZBL": 3.9, "Kr–C": 0.0, "Molière": 8.3}, "of_the_methods_but_Hartree–Fock": {"spread_in_%_of_r²SCAN's_distance": 0.5, "against_ZBL": "all stop the atoms closer together"}}, {"energy_eV": 1000, "distance_Å": {"r²SCAN": 0.584, "LDA": 0.583, "PBE0": 0.584, "ωB97M-V": 0.584, "Hartree–Fock": 0.585, "MP2": 0.584, "CCSD(T)": 0.584, "ZBL": 0.606, "Kr–C": 0.587, "Molière": 0.638}, "formulas'_errors_in_%_of_r²SCAN's_distance": {"ZBL": 3.9, "Kr–C": 0.5, "Molière": 9.3}, "of_the_methods_but_Hartree–Fock": {"spread_in_%_of_r²SCAN's_distance": 0.3, "against_ZBL": "all stop the atoms closer together"}}, {"energy_eV": 3000, "distance_Å": {"r²SCAN": 0.4104, "LDA": 0.4098, "PBE0": 0.4103, "ωB97M-V": 0.4104, "Hartree–Fock": 0.4106, "ZBL": 0.423, "Kr–C": 0.4112, "Molière": 0.4364}, "formulas'_errors_in_%_of_r²SCAN's_distance": {"ZBL": 3.1, "Kr–C": 0.2, "Molière": 6.3}, "of_the_methods_but_Hartree–Fock": {"spread_in_%_of_r²SCAN's_distance": 0.1, "against_ZBL": "all stop the atoms closer together"}}]}, "momentum_transfer_cross_section": {"about": "The classical scattering integral of 1 − cos θ over the impact area, at that energy in the centre-of-mass frame, by our own quadrature. A calculated curve counts only where it's positive, so the pair's attraction is left out. The nuclear stopping is the energy that the moving atom loses to one at rest, integrated over the impact area, and so is that area times half its loss in a head-on collision. It's for the elements' mean masses, and leaves out electronic stopping.", "values": [{"energy_eV": 100, "area_Å²": {"r²SCAN": 3.93, "LDA": 3.89, "PBE0": 3.93, "ωB97M-V": 3.94, "Hartree–Fock": 3.98, "MP2": 3.93, "CCSD(T)": 3.95, "ZBL": 4.56, "Kr–C": 4.13, "Molière": 4.62}, "formulas'_errors_in_%_of_r²SCAN's_area": {"ZBL": 15.9, "Kr–C": 5.2, "Molière": 17.6}, "nuclear_stopping": {"P on Pt": {"energy_in_the_laboratory_eV": 116, "eV_Å²": {"r²SCAN": 108.0, "ZBL": 125.0}}, "Pt on P": {"energy_in_the_laboratory_eV": 730, "eV_Å²": {"r²SCAN": 678.0, "ZBL": 786.0}}}}, {"energy_eV": 300, "area_Å²": {"r²SCAN": 2.52, "LDA": 2.51, "PBE0": 2.52, "ωB97M-V": 2.53, "Hartree–Fock": 2.54, "MP2": 2.53, "CCSD(T)": 2.53, "ZBL": 2.74, "Kr–C": 2.53, "Molière": 2.94}, "formulas'_errors_in_%_of_r²SCAN's_area": {"ZBL": 8.5, "Kr–C": 0.3, "Molière": 16.4}, "nuclear_stopping": {"P on Pt": {"energy_in_the_laboratory_eV": 348, "eV_Å²": {"r²SCAN": 207.0, "ZBL": 225.0}}, "Pt on P": {"energy_in_the_laboratory_eV": 2190, "eV_Å²": {"r²SCAN": 1310.0, "ZBL": 1420.0}}}}, {"energy_eV": 1000, "area_Å²": {"r²SCAN": 1.35, "LDA": 1.35, "PBE0": 1.35, "ωB97M-V": 1.35, "Hartree–Fock": 1.35, "MP2": 1.35, "CCSD(T)": 1.35, "ZBL": 1.44, "Kr–C": 1.35, "Molière": 1.6}, "formulas'_errors_in_%_of_r²SCAN's_area": {"ZBL": 6.8, "Kr–C": -0.2, "Molière": 18.4}, "nuclear_stopping": {"P on Pt": {"energy_in_the_laboratory_eV": 1159, "eV_Å²": {"r²SCAN": 370.0, "ZBL": 396.0}}, "Pt on P": {"energy_in_the_laboratory_eV": 7298, "eV_Å²": {"r²SCAN": 2330.0, "ZBL": 2490.0}}}}, {"energy_eV": 3000, "area_Å²": {"r²SCAN": 0.689, "LDA": 0.687, "PBE0": 0.688, "ωB97M-V": 0.689, "Hartree–Fock": 0.689, "ZBL": 0.734, "Kr–C": 0.692, "Molière": 0.803}, "formulas'_errors_in_%_of_r²SCAN's_area": {"ZBL": 6.7, "Kr–C": 0.5, "Molière": 16.6}, "nuclear_stopping": {"P on Pt": {"energy_in_the_laboratory_eV": 3476, "eV_Å²": {"r²SCAN": 566.0, "ZBL": 604.0}}, "Pt on P": {"energy_in_the_laboratory_eV": 21895, "eV_Å²": {"r²SCAN": 3570.0, "ZBL": 3800.0}}}}]}, "electronic_states": {"about": "In r²SCAN. The screening is the energy as a share of the bare nuclei's repulsion. The spin is the excess of electrons with one spin over those with the other, or 2S. Where S² is well over S(S + 1), the determinant mixes several spin states, and its spin needn't be the true ground state's. Other methods' spins are given where their lowest configuration's differs. A dipole is positive if the second atom's end is. The next configuration's energy is over the lowest's, and is given only where one that was run lies within 1 eV. It has to differ in its numbers of σ, π, δ or φ electrons, or of doubly filled orbitals.", "values": [{"distance_Å": 0.25, "screening": 0.16, "electrons": "34 σ, 39 π, 16 δ, 4 φ", "spin": 1, "S²": 0.76, "highest_filled_level_eV": -4.47, "dipole_D": -3.79, "next_configuration_eV": 0.72, "starts_tried": 11}, {"distance_Å": 0.3, "screening": 0.123, "electrons": "33 σ, 40 π, 16 δ, 4 φ", "spin": 1, "S²": 0.75, "highest_filled_level_eV": -5.41, "dipole_D": -4.03, "starts_tried": 8}, {"distance_Å": 0.35, "screening": 0.0965, "electrons": "34 σ, 39 π, 16 δ, 4 φ", "spin": 1, "S²": 0.76, "highest_filled_level_eV": -5.4, "dipole_D": -3.91, "next_configuration_eV": 0.36, "starts_tried": 7}, {"distance_Å": 0.4, "screening": 0.0766, "electrons": "34 σ, 39 π, 16 δ, 4 φ", "spin": 1, "S²": 0.76, "highest_filled_level_eV": -5.41, "dipole_D": -2.69, "starts_tried": 6}, {"distance_Å": 0.45, "screening": 0.0611, "electrons": "34 σ, 39 π, 16 δ, 4 φ", "spin": 1, "S²": 0.76, "highest_filled_level_eV": -5.65, "dipole_D": -2.04, "starts_tried": 6}, {"distance_Å": 0.5, "screening": 0.049, "electrons": "34 σ, 39 π, 16 δ, 4 φ", "spin": 1, "S²": 0.76, "highest_filled_level_eV": -6.09, "dipole_D": -1.4, "starts_tried": 6}, {"distance_Å": 0.6, "screening": 0.0326, "electrons": "33 σ, 40 π, 16 δ, 4 φ", "spin": 1, "S²": 0.76, "highest_filled_level_eV": -6.57, "dipole_D": 1.23, "next_configuration_eV": 0.41, "starts_tried": 6}, {"distance_Å": 0.7, "screening": 0.0225, "electrons": "33 σ, 40 π, 16 δ, 4 φ", "spin": 1, "S²": 0.76, "highest_filled_level_eV": -6.3, "dipole_D": 2.48, "next_configuration_eV": 0.07, "starts_tried": 7}, {"distance_Å": 0.8, "screening": 0.0157, "electrons": "34 σ, 39 π, 16 δ, 4 φ", "spin": 1, "S²": 0.76, "highest_filled_level_eV": -5.58, "dipole_D": 2.91, "starts_tried": 11}, {"distance_Å": 0.9, "screening": 0.0108, "electrons": "35 σ, 38 π, 16 δ, 4 φ", "spin": 3, "S²": 3.76, "highest_filled_level_eV": -5.09, "dipole_D": -0.42, "next_configuration_eV": 0.91, "starts_tried": 13}, {"distance_Å": 1.0, "screening": 0.00732, "electrons": "35 σ, 38 π, 16 δ, 4 φ", "spin": 3, "S²": 3.76, "highest_filled_level_eV": -5.62, "dipole_D": -0.16, "starts_tried": 11}, {"distance_Å": 1.1, "screening": 0.0049, "electrons": "35 σ, 38 π, 16 δ, 4 φ", "spin": 3, "S²": 3.76, "highest_filled_level_eV": -5.2, "dipole_D": 0.08, "next_configuration_eV": 0.46, "starts_tried": 11}, {"distance_Å": 1.2, "screening": 0.00321, "electrons": "36 σ, 37 π, 16 δ, 4 φ", "spin": 1, "S²": 0.76, "highest_filled_level_eV": -4.69, "dipole_D": -0.62, "spin_in_other_methods": {"Hartree–Fock": 3}, "next_configuration_eV": 0.38, "starts_tried": 19}, {"distance_Å": 1.3, "screening": 0.00201, "electrons": "36 σ, 37 π, 16 δ, 4 φ", "spin": 1, "S²": 0.76, "highest_filled_level_eV": -4.5, "dipole_D": -0.11, "spin_in_other_methods": {"Hartree–Fock": 3}, "next_configuration_eV": 0.89, "starts_tried": 22}, {"distance_Å": 1.4, "screening": 0.00116, "electrons": "36 σ, 37 π, 16 δ, 4 φ", "spin": 1, "S²": 0.76, "highest_filled_level_eV": -4.45, "dipole_D": 0.19, "starts_tried": 22}, {"distance_Å": 1.5, "screening": 0.000556, "electrons": "36 σ, 37 π, 16 δ, 4 φ", "spin": 1, "S²": 0.76, "highest_filled_level_eV": -4.49, "dipole_D": 0.38, "starts_tried": 26}, {"distance_Å": 1.6, "screening": 0.000135, "electrons": "36 σ, 37 π, 16 δ, 4 φ", "spin": 1, "S²": 0.76, "highest_filled_level_eV": -4.58, "dipole_D": 0.48, "starts_tried": 26}, {"distance_Å": 1.8, "screening": -0.000339, "electrons": "36 σ, 37 π, 16 δ, 4 φ", "spin": 1, "S²": 0.76, "highest_filled_level_eV": -4.87, "dipole_D": 0.54, "starts_tried": 26}, {"distance_Å": 2.0, "screening": -0.000506, "electrons": "36 σ, 37 π, 16 δ, 4 φ", "spin": 1, "S²": 0.76, "highest_filled_level_eV": -5.2, "dipole_D": 0.47, "spin_in_other_methods": {"Hartree–Fock": 3}, "next_configuration_eV": 0.85, "starts_tried": 27}]}, "convergence_with_the_basis": [{"distance_Å": 0.4, "r²SCAN_eV": {"double_zeta": 3255.0, "triple_zeta": 3226.5, "quadruple_zeta": 3222.6}, "triple_over_quadruple_in_%": 0.1}, {"distance_Å": 0.8, "r²SCAN_eV": {"double_zeta": 335.4, "triple_zeta": 330.6, "quadruple_zeta": 329.6}, "triple_over_quadruple_in_%": 0.3}, {"distance_Å": 1.3, "r²SCAN_eV": {"double_zeta": 26.83, "triple_zeta": 25.99, "quadruple_zeta": 25.86}, "triple_over_quadruple_in_%": 0.5}, {"distance_Å": 1.6, "r²SCAN_eV": {"double_zeta": 1.766, "triple_zeta": 1.418, "quadruple_zeta": 1.374}, "triple_over_quadruple_in_%": 3.1}], "against_VASP": {"about": "How close VASP's PAW files can come. These are other runs than those above: r²SCAN without spin and with Fermi smearing of 0.3 eV, for the pair and its atoms, so that both codes treat spin and occupations alike. The values are free energies. VASP had its PBE-made files, a cubic box of 11 Å and the stated cutoff. Its error is against PySCF with all electrons, and includes those of its frozen cores, its overlapping spheres, its cutoff and its box, and that of PySCF's basis. The box's reached 3.5% in tests with Cs, at 3 eV. VASP's error is given as a percentage only where the all-electron repulsion is over 3 eV. A null is a run that didn't converge or finish, as VASP's may not where its spheres overlap far.", "values": [{"distance_Å": 0.9, "all_electrons_eV": 201.9, "VASP_eV": {"P and Pt at 400 eV": 112.0, "P and Pt_pv at 400 eV": 146.8, "P_h and Pt_sv_GW at 900 eV": 162.7}, "error_in_%": {"P and Pt at 400 eV": -44.5, "P and Pt_pv at 400 eV": -27.3, "P_h and Pt_sv_GW at 900 eV": -19.4}}, {"distance_Å": 1.0, "all_electrons_eV": 122.8, "VASP_eV": {"P and Pt at 400 eV": 76.8, "P and Pt_pv at 400 eV": 96.14, "P_h and Pt_sv_GW at 900 eV": 105.9}, "error_in_%": {"P and Pt at 400 eV": -37.5, "P and Pt_pv at 400 eV": -21.7, "P_h and Pt_sv_GW at 900 eV": -13.8}}, {"distance_Å": 1.1, "all_electrons_eV": 74.13, "VASP_eV": {"P and Pt at 400 eV": 52.3, "P and Pt_pv at 400 eV": 62.15, "P_h and Pt_sv_GW at 900 eV": 67.44}, "error_in_%": {"P and Pt at 400 eV": -29.4, "P and Pt_pv at 400 eV": -16.2, "P_h and Pt_sv_GW at 900 eV": -9.0}}, {"distance_Å": 1.2, "all_electrons_eV": 43.75, "VASP_eV": {"P and Pt at 400 eV": 34.61, "P and Pt_pv at 400 eV": 38.8, "P_h and Pt_sv_GW at 900 eV": 41.45}, "error_in_%": {"P and Pt at 400 eV": -20.9, "P and Pt_pv at 400 eV": -11.3, "P_h and Pt_sv_GW at 900 eV": -5.3}}, {"distance_Å": 1.3, "all_electrons_eV": 24.7, "VASP_eV": {"P and Pt at 400 eV": 21.4, "P and Pt_pv at 400 eV": 22.7, "P_h and Pt_sv_GW at 900 eV": 24.02}, "error_in_%": {"P and Pt at 400 eV": -13.3, "P and Pt_pv at 400 eV": -8.1, "P_h and Pt_sv_GW at 900 eV": -2.8}}, {"distance_Å": 1.4, "all_electrons_eV": 12.62, "VASP_eV": {"P and Pt at 400 eV": 11.61, "P and Pt_pv at 400 eV": 11.8, "P_h and Pt_sv_GW at 900 eV": 12.44}, "error_in_%": {"P and Pt at 400 eV": -8.0, "P and Pt_pv at 400 eV": -6.5, "P_h and Pt_sv_GW at 900 eV": -1.4}}, {"distance_Å": 1.5, "all_electrons_eV": 4.94, "VASP_eV": {"P and Pt at 400 eV": 4.664, "P and Pt_pv at 400 eV": 4.581, "P_h and Pt_sv_GW at 900 eV": 4.893}, "error_in_%": {"P and Pt at 400 eV": -5.6, "P and Pt_pv at 400 eV": -7.3, "P_h and Pt_sv_GW at 900 eV": -1.0}}, {"distance_Å": 1.6, "all_electrons_eV": 0.117, "VASP_eV": {"P and Pt at 400 eV": 0.049, "P and Pt_pv at 400 eV": -0.055, "P_h and Pt_sv_GW at 900 eV": 0.099}}, {"distance_Å": 1.8, "all_electrons_eV": -4.471, "VASP_eV": {"P and Pt at 400 eV": -4.459, "P and Pt_pv at 400 eV": -4.524, "P_h and Pt_sv_GW at 900 eV": -4.471}}, {"distance_Å": 2.0, "all_electrons_eV": -5.572, "VASP_eV": {"P and Pt at 400 eV": -5.546, "P and Pt_pv at 400 eV": -5.589, "P_h and Pt_sv_GW at 900 eV": -5.561}}, {"distance_Å": 2.2, "all_electrons_eV": -5.237, "VASP_eV": {"P and Pt at 400 eV": -5.209, "P and Pt_pv at 400 eV": -5.234, "P_h and Pt_sv_GW at 900 eV": -5.222}}]}, "run_times": ["a free atom's levels in PySCF, in r²SCAN and then Hartree–Fock, to choose its frozen core, 2 runs (1 atoms): 3 to 10 s each on 16 vCPUs (AMD EPYC).", "all-electron runs of a free atom in PySCF: a search of its configurations in r²SCAN, and then LDA, PBE0, ωB97M-V, Hartree–Fock, MP2 and CCSD(T), 2 runs (1 atoms): 6 to 421 s each on 16 vCPUs (AMD EPYC).", "all-electron runs of the pair at each distance in PySCF: a search of its configurations in r²SCAN, and then LDA, PBE0, ωB97M-V, Hartree–Fock, MP2 and CCSD(T) (2 atoms): 1,957 s on 32 vCPUs (AMD EPYC).", "a search of the pair's configurations, in all-electron Hartree–Fock in PySCF (2 atoms): 1,266 s on 16 vCPUs (AMD EPYC).", "all-electron runs of a free atom in PySCF, from each high-spin filling of its s and d orbitals: r²SCAN, LDA, PBE0, ωB97M-V, Hartree–Fock, MP2 and CCSD(T) (1 atoms): 360 s on 16 vCPUs (AMD EPYC).", "all-electron r²SCAN single points without spin in PySCF, of the pair and its atoms (2 atoms): 206 s on 16 vCPUs (Intel Xeon)."]}